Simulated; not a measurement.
{"formula": "Bi2GeS4", "space_group": "Pnma", "property": "electric field gradients and quadrupole couplings", "method": {"name": "r²SCAN+rVV10", "program": "dft", "known_error": "In our tests on 74 crystals, 83 quadrupole couplings of various elements lay typically 10% from the measured ones, and within 25% four times in five, though small ones can be far off."}, "notes": ["The gradients are for atoms at rest. Vzz is the tensor's principal value of largest size. A coupling is the size of eQVzz/h, for the isotope's tabulated quadrupole moment Q (Stone, IAEA, INDC(NDS)-0833, 2021, and for Bi arXiv:2503.19488). A site's number counts its element's sites in the structure's order. The gradients are calculated with harder PAW data than usual, which can change the gradients at elements other than Bi by about a tenth.", "Spin–orbit coupling is left out, which can move the gradients at and beside Bi. In our tests it moved some heavy elements' by next to nothing, and Bi's in Bi₂Se₃ by over half.", "The remaining notes are on the crystal's structure and ground state.", "Without spin–orbit coupling, the gap in r²SCAN+rVV10 of a compound of Pb, Bi or Po can be far wider than the real one, as it is in PbTe and Bi₂Te₃.", "With spin–orbit coupling a gap in r²SCAN+rVV10 is usually too narrow, so it needn't be nearer the real one than the gap without."], "caution": "The crystal's structure or ground state is in some doubt; see the notes after the results.", "values": {"sites": {"Bi1": {"Vzz_1e21_V_per_m2": -4.81, "asymmetry": 0.49, "Vzz_axis": "along b", "isotope": "209Bi", "quadrupole_coupling_size_MHz": 49.1, "highest_NQR_line_MHz": 8.02}, "Bi2": {"Vzz_1e21_V_per_m2": 15.3, "asymmetry": 0.72, "Vzz_axis": "towards a neighbouring S", "isotope": "209Bi", "quadrupole_coupling_size_MHz": 156, "highest_NQR_line_MHz": 24.9}, "Ge": {"Vzz_1e21_V_per_m2": -11.6, "asymmetry": 0.04, "isotope": "73Ge", "quadrupole_coupling_size_MHz": 54.9, "highest_NQR_line_MHz": 9.14}, "S1": {"Vzz_1e21_V_per_m2": -5.34, "asymmetry": 0.61, "isotope": "33S", "quadrupole_coupling_size_MHz": 8.97, "highest_NQR_line_MHz": 4.75}, "S2": {"Vzz_1e21_V_per_m2": -6.41, "asymmetry": 0.45, "isotope": "33S", "quadrupole_coupling_size_MHz": 10.8, "highest_NQR_line_MHz": 5.56}, "S3": {"Vzz_1e21_V_per_m2": -5.85, "asymmetry": 0.25, "isotope": "33S", "quadrupole_coupling_size_MHz": 9.82, "highest_NQR_line_MHz": 4.96}, "S4": {"Vzz_1e21_V_per_m2": 1.5, "asymmetry": 0.13, "isotope": "33S", "quadrupole_coupling_size_MHz": 2.51, "highest_NQR_line_MHz": 1.26}}}, "structure": {"cell": {"a": 11.921, "b": 3.934, "c": 14.656}, "sites": [["Bi", "4c", 0.0642, 0.25, 0.1026], ["Bi", "4c", 0.0893, 0.25, 0.5978], ["Ge", "4c", 0.2247, 0.25, 0.8226], ["S", "4c", 0.0309, 0.25, 0.7844], ["S", "4c", 0.0602, 0.25, 0.408], ["S", "4c", 0.2569, 0.25, 0.2104], ["S", "4c", 0.3509, 0.25, 0.4867]], "relaxed_in": "r²SCAN+rVV10", "starting_structure": "a guess, made by putting other elements into another crystal's structure, and relaxing or resizing it with learned potentials"}, "ground_state": {"method": "r²SCAN+rVV10", "program": "dft", "energy_above_hull_meV_per_atom": 60, "magnetic_order": "none"}, "notes_on_the_results": {"notes": ["By Löwdin's projections, Bi1's p orbital along the axis of Vzz holds 0.74 electrons, and the two across it 0.72 each on average; Bi2's p orbital along the axis of Vzz holds 0.70 electrons, and the two across it 0.75 each on average. These counts move charge from anions to cations, so they compare only between sites with like neighbours, and to about 0.03 electron. In our tests an imbalance of under 0.2 electron followed the gradient poorly.", "The remaining notes are on the crystal's structure and ground state.", "The ground state's band edges weren't searched for again with spin–orbit coupling, so its gap with that may be too wide."]}, "run_times": {"this_property": ["r²SCAN+rVV10 single point with electric field gradients (28 atoms, 56 k-points, 800 eV cutoff): 76 s on 16 vCPUs (AMD EPYC).", "r²SCAN+rVV10 single point (28 atoms, 56 k-points): 26 s on 16 vCPUs (AMD EPYC).", "Together these used 27 vCPU-minutes."]}}